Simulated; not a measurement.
{"formula": "CsRbTlSb", "space_group": "Imm2", "property": "relaxed structure and formation energy", "method": {"name": "r²SCAN+rVV10", "program": "our DFT code"}, "notes": ["A learned potential took the relaxation's first steps, and DFT finished it. No distortion of lower symmetry was looked for, except any that an order of spins or orbitals brings, so the crystal may be unstable against one.", "The values with spin–orbit coupling rest on a further run, with no atom moved. All the others leave it out. In our tests on six compounds, our DFT code and VASP differed by 0.01 eV per atom on average in the coupling's effect on the formation energy. The states at the Fermi level that it has with the coupling are averaged over about 0.1 eV.", "The hull is built from a list of measured and predicted phases of these elements, in the same method. Most of those were relaxed by a learned potential and then loosely by DFT, which in a few left the potential's cell as it was.", "Without spin–orbit coupling, which lowers free atoms of Tl, Pb, Bi and Po, the cohesive energy is too high.", "The formation energy is relative to bcc Cs, bcc Rb, hcp Tl and rhombohedral Sb.", "Our list of phases has no other structure of this formula, so none was compared.", "With spin–orbit coupling a gap in r²SCAN+rVV10 is usually too narrow, so it needn't be nearer the real one than the gap without."], "caution": "Some of these results are doubtful; see the notes after them.", "values": {"formation_energy_eV_per_atom": -0.451, "energy_above_hull_meV_per_atom": 11, "cohesive_energy_eV_per_atom": 2.14, "band_gap_eV": 0.12, "gap_is_direct": false, "least_direct_gap_eV": 0.76, "density_g_per_cm3": 5.38, "volume_Å3_per_atom": 42.02, "magnetic_order": "none", "formation_energy_with_spin_orbit_eV_per_atom": -0.47, "band_gap_with_spin_orbit_eV": 0.0, "states_at_fermi_level_with_spin_orbit_per_eV_per_atom": 0.07, "dimensions_of_bonding": 3, "is_polar": true, "nearest_neighbours_Å": {"Tl–Sb": 2.99, "Cs–Rb": 3.79}, "neighbours": {"Cs": "4 Rb (2 at 3.79 and 2 at 4.33 Å), 4 Tl (2 at 3.89 and 2 at 4.12 Å), 4 Sb at 3.96 Å and 2 Cs at 4.64 Å", "Rb": "4 Cs (2 at 3.79 and 2 at 4.33 Å), 4 Sb (2 at 3.82 and 2 at 4.18 Å), 4 Tl at 3.98 Å and 2 Rb at 4.64 Å", "Tl": "2 Sb at 2.99 Å (102° apart), 4 Cs (2 at 3.89 and 2 at 4.12 Å) and 4 Rb at 3.98 Å", "Sb": "2 Tl at 2.99 Å (102° apart), 4 Rb (2 at 3.82 and 2 at 4.18 Å) and 4 Cs at 3.96 Å"}, "lowest_mixture_of_other_formulas": [{"formula": "Cs2TlSb", "space_group": "Imm2", "share_of_atoms": 0.5, "formation_energy_eV_per_atom": -0.492, "structure_is_by_analogy": true}, {"formula": "Rb2TlSb", "space_group": "P2_1/m", "share_of_atoms": 0.5, "formation_energy_eV_per_atom": -0.432, "structure_is_from": "Alexandria"}], "energy_above_that_mixture_meV_per_atom": 11}, "structure": {"cell": {"a": 4.642, "b": 6.195, "c": 11.689}, "sites": [["Cs", "2a", 0, 0, 0], ["Rb", "2b", 0, 0.5, 0.1875], ["Tl", "2b", 0, 0.5, 0.767], ["Sb", "2a", 0, 0, 0.4279]], "relaxed_in": "r²SCAN+rVV10", "before_relaxation": {"source": "a calculated one from the Alexandria database", "space_group": "Imm2", "cell": {"a": 4.718, "b": 6.39, "c": 11.98}, "sites": [["Cs", "2a", 0, 0, 0], ["Rb", "2b", 0, 0.5, 0.187], ["Tl", "2b", 0, 0.5, 0.7716], ["Sb", "2a", 0, 0, 0.4311]]}}, "notes_on_the_results": {"notes": ["With a gap as narrow as this crystal's, r²SCAN+rVV10 can put the wrong valley lowest, as it does in Ge.", "No moments survive from a start with parallel spins.", "The band gap is indirect, from a point near k = (0.13, 0, 1) to a point near k = (0.39, 0.26, 0.02). The least direct gap lies at a point near k = (0.09, 0.52, 0). Here k is in the reciprocal axes of the conventional cell.", "With spin–orbit coupling any gap is at most 0.05 eV.", "In r²SCAN+rVV10, a gap as narrow as this crystal's is often half the real one, or less."], "on_the_method": {"known_error": "On compounds with a large volume per atom in our tests, it missed measured formation enthalpies by 0.06 eV per atom and volumes by 1.7% on average. Its competing phases and elements may have used any of our builds. Put on one zero, their energies agreed within 0.13 meV per atom in nine of ten, but about one magnetic run in fifty ended in another state."}}, "run_times": {"relaxation_and_ground_state": ["The learned potential PET-MAD, first guess at the structure, which DFT may not use (4 atoms): 11 s on 4 vCPUs (AMD EPYC).", "Our DFT code, r²SCAN+rVV10 single point, 4 runs (4 atoms): from 6 s (80 k-points, light settings) to 9 s (80 k-points, spin-polarised, light settings) on 4 vCPUs (Intel Xeon), summing to 30 s.", "Our DFT code, r²SCAN+rVV10 relaxation, 2 runs (4 atoms): 14 s (240 k-points, 2 steps) and 18 s (120 k-points, 8 steps) on 4 vCPUs (Intel Xeon).", "Our DFT code, r²SCAN+rVV10 single point with band energies, 4 runs (4 atoms, 135 k-points): from 9 s (bands at 17 k-points) to 22 s (bands at 134 k-points) on 4 vCPUs (Intel Xeon), summing to 54 s.", "Our DFT code, r²SCAN+rVV10+SOC single point with band energies (4 atoms, 80 k-points, bands at 13 k-points): 15 s on 4 vCPUs (Intel Xeon).", "Our DFT code, r²SCAN+rVV10+SOC single point with density of states (4 atoms, 1,024 k-points): 1.9 min on 16 vCPUs (Intel Xeon).", "Together these used 40 vCPU-minutes."]}}